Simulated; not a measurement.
{"formula": "TaVMo2B4", "space_group": "Amm2", "property": "relaxed structure and formation energy", "method": {"name": "r²SCAN", "program": "dft", "known_error": "On alloys and other crystals with few anions or none in our tests, it missed measured formation enthalpies by 0.05 eV per atom and volumes by 1.5% on average. Its competing phases and elements may have used any of our builds. Put on one zero, their energies agreed within 0.13 meV per atom in nine of ten, but about one magnetic run in fifty ended in another state."}, "notes": ["A learned potential took the relaxation's first steps, and DFT finished it. No distortion of lower symmetry was looked for, except any that an order of spins or orbitals brings, so the crystal may be unstable against one.", "The values with spin–orbit coupling rest on a further run, with no atom moved. All the others leave it out.", "The hull is built from a list of measured and predicted phases of these elements, in the same method. Most of those were relaxed by a learned potential and then loosely by DFT, which in a few left the potential's cell as it was.", "In our tests the cohesive energies of 22 transition metals missed by 0.4 eV per atom on average, and a compound carries its elements' errors in proportion.", "The states at the Fermi level are averaged over about 0.1 eV.", "A label such as B1 counts that element's sites, in the structure's order.", "Our list of phases has no other structure of this formula, so none was compared."], "structure": {"cell": {"a": 6.141, "b": 3.167, "c": 8.414}, "sites": [["Ta", "2a", 0, 0, 0], ["V", "2b", 0.5, 0, 0.0018], ["Mo", "4c", 0.2559, 0, 0.2919], ["B", "2a", 0, 0, 0.7075], ["B", "2b", 0.5, 0, 0.7022], ["B", "4c", 0.2571, 0, 0.5836]], "relaxed_in": "r²SCAN", "before_relaxation": {"source": "a calculated one, made by putting other elements into a structure from the Materials Project or the Crystallography Open Database and relaxing it with the learned potential PET-OMat", "space_group": "Amm2", "cell": {"a": 6.17, "b": 3.176, "c": 8.432}, "sites": [["Ta", "2a", 0, 0, 0], ["V", "2b", 0.5, 0, 0.0018], ["Mo", "4c", 0.257, 0, 0.2918], ["B", "2a", 0, 0, 0.7079], ["B", "2b", 0.5, 0, 0.702], ["B", "4c", 0.2572, 0, 0.584]]}}, "values": {"formation_energy_eV_per_atom": -0.711, "energy_above_hull_meV_per_atom": 12, "cohesive_energy_eV_per_atom": 6.79, "band_gap_eV": 0.0, "states_at_fermi_level_per_eV_per_atom": 0.44, "unenhanced_sommerfeld_coefficient_mJ_per_K2_per_mol_of_atoms": 1.04, "density_g_per_cm3": 9.48, "volume_Å3_per_atom": 10.23, "magnetic_order": "none", "formation_energy_with_spin_orbit_eV_per_atom": -0.711, "band_gap_with_spin_orbit_eV": 0.0, "states_at_fermi_level_with_spin_orbit_per_eV_per_atom": 0.44, "dimensions_of_bonding": 3, "is_polar": true, "nearest_neighbours_Å": {"B–B": 1.79, "V–B": 2.28, "Mo–B": 2.31, "Ta–B": 2.34}, "neighbours": {"Ta": "7 B (4 at 2.34, 2 at 2.36 and 1 at 2.46 Å), 6 Mo (4 at 2.84 and 2 at 2.92 Å), 2 V at 3.07 Å and 2 Ta at 3.17 Å", "V": "7 B (4 at 2.28, 2 at 2.31 and 1 at 2.52 Å), 6 Mo (4 at 2.81 and 2 at 2.86 Å), 2 Ta at 3.07 Å and 2 V at 3.17 Å", "Mo": "7 B at 2.31 to 2.46 Å, 3 V (2 at 2.81 and 1 at 2.86 Å), 3 Ta (2 at 2.84 and 1 at 2.92 Å) and 4 Mo (1 at 3.00, 1 at 3.14 and 2 at 3.17 Å)", "B1": "2 B at 1.89 Å (113° apart), 4 Mo at 2.34 Å and 3 Ta (2 at 2.36 and 1 at 2.46 Å)", "B2": "2 B at 1.79 Å (112° apart), 4 Mo at 2.31 Å and 3 V (2 at 2.31 and 1 at 2.52 Å)", "B3": "2 B at 1.79 and 1.89 Å (113° apart), 2 V at 2.28 Å, 2 Ta at 2.34 Å and 3 Mo (2 at 2.36 and 1 at 2.46 Å)"}, "lowest_mixture_of_other_formulas": [{"formula": "TaMoB2", "space_group": "Amm2", "share_of_atoms": 0.5, "formation_energy_eV_per_atom": -0.71, "structure_is_from": "the Materials Project"}, {"formula": "VMoB2", "space_group": "Amm2", "share_of_atoms": 0.5, "formation_energy_eV_per_atom": -0.737, "structure_is_by_analogy": true}], "energy_above_that_mixture_meV_per_atom": 12}, "notes_on_the_results": {"notes": ["The formation energy is relative to bcc Ta, bcc V, bcc Mo and α-rhombohedral B.", "No lower state came from starting with parallel or opposed spins."]}, "run_times": {"relaxation_and_ground_state": ["r²SCAN single point, 8 runs (8 atoms): from 6 s (432 k-points, light settings) to 18 s (432 k-points, spin-polarised, light settings) on 4 vCPUs (AMD EPYC), summing to 94 s.", "r²SCAN single point, 4 runs (16 atoms, spin-polarised, light settings): from 13 s to 20 s (both of those: 216 k-points) on 16 vCPUs (AMD EPYC), summing to 62 s.", "r²SCAN relaxation (8 atoms, 480 k-points, 6 steps): 10 s on 16 vCPUs (AMD EPYC).", "r²SCAN single point with band energies (8 atoms, 540 k-points, bands at 426 k-points): 10 s on 16 vCPUs (AMD EPYC).", "r²SCAN single point with density of states (8 atoms, 300 k-points, 2,400-point k-mesh for the density of states): 8 s on 16 vCPUs (AMD EPYC).", "r²SCAN+SOC single point with density of states (8 atoms, 300 k-points, 2,400-point k-mesh for the density of states): 22 s on 16 vCPUs (AMD EPYC).", "Together these used 36 vCPU-minutes."]}}